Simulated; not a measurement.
{"film": "amorphous In–Zn oxide (In:Zn = 2:1)", "defect": "one added H", "method": "Plane-wave PAW DFT in VASP 6.6.1, with the potentials In_d, Ga_d_GW, Zn, O and H, at 450 eV, in a periodic amorphous cell of about 72 metal atoms, made self-consistent at the one k-point (¼, ¼, ¼). Each run begins with a rough one in PBEsol, which in a charged cell gives a BRMIX warning, as it starts from neutral atoms. Every run is a single point at a structure that r²SCAN relaxed in our DFT code, in a cell that a learned potential had quenched. A defect's structure is a minimum from a search about one site. It needn't be the lowest there, nor its charge the stable one. The cell has one defect for about 100 O, and a uniform background cancels any charge. Its O are matched to the perfect film's by the least movement, which also names any vacant site, and a distance from the defect is from the nearest of that site and its H. r²SCAN and LAK are meta-GGAs, and HSE06 is a screened hybrid. A quadrupole coupling, as NMR sees it, is C_Q = eQV_zz/h, where V_zz is the largest principal value in size of the electric field gradient at the nucleus, with the atoms at rest and no spin. η is that tensor's asymmetry, from 0 to 1, and near 1 the sign of C_Q means little. Q is 2.85783 for ²H, −25.58 for ¹⁷O, 772 for ¹¹⁵In, 107 for ⁷¹Ga and 122 for ⁶⁷Zn, in mb (Pyykkö, Mol. Phys. 116, 1328, 2018), the last good to 8%. The cores are frozen, so their polarisation is left out. The atoms described are any H, any hydroxyl's O, the nearest metal to any H on metal and, where electrons are trapped, the nearby metal or pair of metals whose spheres gain most s electrons in r²SCAN. Beside an H, those must also match the metals that hold the electrons in our DFT code. If that leaves no O or no metal, the most changed one is added, which is that within 4 Å whose 1s level the defect moves most, up or down. In, Ga and Zn count as bonded to O within 2.65, 2.35 and 2.5 Å, and to H within 2.45, 2.2 and 2.25, and H to O within 1.3.", "film's_making": "The film is modelled by 8 cubic, periodic and stoichiometric cells of 168 atoms, with no surface and no hydrogen of their own. A learned potential cooled each from a melt, at 30 K/ps from 1,900 to 700 K, at no pressure. Most compositions were cooled more slowly, but those like this one then tend to crystallise. r²SCAN relaxed the cells to zero pressure, though a cube keeps a shear stress of about 1 GPa, and aged them: it put a vacancy (neutral, and +2) or a proton at each O, or a hydride beside each metal atom, relaxed, undid that and relaxed again, and kept any form that was over 0.04 eV lower with no O–O or metal–metal bond. A wider search can still find lower ones. A sputtered or ALD film isn't made so, and its structure may differ.", "known_errors": "Against PySCF's r²SCAN with all electrons in 11 small molecules, the gradients at In, Ga and Zn were on average 10 to 12% too small with the usual potentials, and 2 to 4% with semicore ones, which free the next s and p shells. With either they were about 4% too small at O, and 3% too large at H. In four cells of amorphous InGaZnO₄, semicore potentials raised In's by 10%, Ga's by 9% and Zn's by 4%. No value here is corrected for that. In five defects' cells with the usual potentials, a cutoff of 600 eV or four k-points moved an element's in r²SCAN by under 1% on average. No larger cell was tried, and no second code has repeated a film.", "lab_check": "Against seven measured couplings of Zn, Ga and O in crystalline oxides and hydroxides, r²SCAN's median miss was 20%, which misses our bar of 15%, LAK's 20% and HSE06's 18%. r²SCAN's were 20 to 26% too small at three Ga, 43% at the one Zn, and up to 17% too large at three O. With semicore potentials, which we tried afterwards, its median miss was 18%. We found none at In or H, or in a film.", "series": "Quadrupole couplings: added H atoms in amorphous In–Zn oxide (In:Zn = 2:1)", "cell": {"name": "cell 6, site 154", "atoms_with_no_defect": "In48 Zn24 O96", "side_Å": 13.01, "film's_density_g/cm³": 6.48}, "charge": "+1", "hydrogen_is": "a hydroxyl", "atoms_within_4_Å_of_the_defect_or_described_below,_by_their_numbers_in_this_cell,_xyz_in_Å": "H 168: 0.00 0.00 0.00; O 151: -0.81 0.15 0.61; O 122: 1.39 -0.37 -0.49; In 2: 1.75 -1.59 1.12; In 24: -1.89 -1.64 1.01; In 32: 0.04 0.92 2.55; Zn 52: -2.48 1.25 -0.10; O 146: 1.08 2.27 1.33; In 30: 2.47 1.51 -0.11; O 81: 0.00 -2.81 0.94; O 100: 0.34 0.26 -3.18; In 43: 2.14 -0.69 -2.42; O 154: 1.27 -0.79 2.95; O 96: 1.32 2.68 -1.52; O 149: -3.33 0.02 1.18; O 85: -1.89 2.92 -0.74; In 40: 0.03 3.57 -0.03; O 102: -3.10 0.34 -1.81; Zn 71: -1.68 0.61 -3.17; O 150: -2.31 -2.74 -0.75; Zn 67: 0.19 2.26 -3.01; O 165: 3.53 0.23 1.35", "about_this_form": ["The film doesn't go back once this defect is undone, so its changes include a lasting rearrangement."], "nuclei": [{"nucleus": "²H of atom 168", "is": "a hydroxyl's H", "neighbours_(and_how_many_O_each_metal_has)": "nearest O at 1.023 and 1.52 Å; its O has Zn at 2.12 Å (4 O), In at 2.13 Å (5 O), In at 2.25 Å (6 O)", "C_Q_MHz": {"r²SCAN": 0.143, "LAK": 0.139, "HSE06": 0.143}, "η": {"r²SCAN": 0.02, "LAK": 0.03, "HSE06": 0.02}}, {"nucleus": "¹⁷O of atom 151", "is": "a hydroxyl's O", "neighbours_(and_how_many_O_each_metal_has)": "Zn at 2.12 Å (4 O), In at 2.13 Å (5 O), In at 2.25 Å (6 O); H at 1.023 Å", "from_the_defect_Å": 1.02, "in_the_perfect_film": "Zn at 1.93 Å (4 O), Zn at 2.12 Å (4 O), In at 2.12 Å (5 O), In at 2.24 Å (6 O)", "moved_from_there_Å": 0.15, "in_the_perfect_film_in_r²SCAN": {"C_Q_MHz": 3.8, "η": 0.84}, "C_Q_MHz": {"r²SCAN": -3.03, "LAK": -3.28, "HSE06": -3.07}, "η": {"r²SCAN": 0.18, "LAK": 0.15, "HSE06": 0.21}}, {"nucleus": "⁶⁷Zn of atom 71", "is": "the most changed metal within 4 Å", "neighbours": "O at 1.94, 1.97, 1.98 and 2.05 Å; nearest metal Zn at 2.49 Å", "from_the_defect_Å": 3.64, "in_the_perfect_film": "O at 1.87, 1.98, 2.08 and 2.11 Å; nearest metal Zn at 2.71 Å", "moved_from_there_Å": 0.36, "in_the_perfect_film_in_r²SCAN": {"C_Q_MHz": -25.7, "η": 0.91}, "C_Q_MHz": {"r²SCAN": 26.8, "LAK": 27.3, "HSE06": 27.2}, "η": {"r²SCAN": 0.45, "LAK": 0.45, "HSE06": 0.47}}], "other_atoms_within_4_Å": {"columns": "the atom (and its neighbours), its distance from the defect in Å, C_Q in MHz in the perfect film in r²SCAN, the same here in r²SCAN, LAK and HSE06, and η here in r²SCAN", "rows": ["O 122 (In3, was In3Zn) 1.52 3.61 2.90 2.66 3.05 0.73", "In 2 (5 O) 2.61 -138 147 147 156 0.27", "In 24 (5 O) 2.70 -198 -176 -174 -185 0.87", "In 32 (6 O) 2.71 88 99 97 105 0.76", "Zn 52 (4 O) 2.78 -29.7 -29.8 -30.0 -31.6 0.76", "O 146 (In3Zn) 2.84 1.95 2.53 2.38 2.71 0.58", "In 30 (6 O) 2.90 -111 -84 -83 -88 0.49", "O 81 (In4) 2.96 2.75 2.71 2.50 2.89 0.82", "O 100 (In2Zn2) 3.21 5.73 4.24 3.95 4.42 0.78", "In 43 (6 O) 3.30 190 182 180 192 0.51", "O 154 (In3) 3.31 6.01 6.07 5.64 6.36 0.62", "O 96 (In2Zn2) 3.35 -2.16 3.31 3.16 3.48 0.37", "O 149 (In3Zn) 3.54 1.37 1.28 1.21 1.32 0.26", "O 85 (In2Zn) 3.56 4.50 4.24 4.04 4.42 0.50", "In 40 (6 O) 3.57 187 -143 -141 -153 0.85", "O 102 (InZn3) 3.61 -3.06 -2.83 -2.73 -3.00 0.41", "O 150 (In3Zn) 3.66 2.19 2.28 2.12 2.37 0.10", "Zn 67 (4 O) 3.77 -22.0 35.4 36.2 36.0 0.48", "O 165 (In3Zn) 3.78 3.64 3.79 3.49 3.97 0.39"]}, "run_times": ["r²SCAN ground state, with core levels and field gradients, in VASP, 2 runs (168 to 169 atoms): 586 to 589 s each on 16 vCPUs (Intel Xeon).", "LAK ground state, with core levels and field gradients, in VASP (169 atoms): 642 s on 16 vCPUs (Intel Xeon).", "HSE06 ground state, with core levels and field gradients, in VASP (169 atoms): 2,884 s on 16 vCPUs (AMD EPYC)."]}